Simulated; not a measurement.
{"material": "amorphous Si₆₃Ca₃₇ oxynitride with 36% N", "family": "silicate glasses and oxynitrides", "design": {"base": "Si", "second": "Ca", "second_percent": 37, "third": null, "third_percent": 0, "fourth": null, "fourth_percent": 0, "nitrogen": 36}, "nominal_atomic_percent": {"Ca": 15.54, "N": 20.88, "O": 37.12, "Si": 26.46}, "method": "One cell of this glass, which learned potentials quenched from the melt and DFT then relaxed. One cell's values scatter about the glass's. Springs kept the hot anions from pairing. So fast a quench leaves more disorder than a real glass has, and the composition may really crystallise or unmix. VASP then calculated the cells in r²SCAN+rVV10 at one k-point, without spin. A cell counts as relaxed if no force is over 0.15 eV/Å. A learned potential proposes how the ions follow a strain or a field, and directions in which it slides are pinned. That can leave one cell's modulus a fifth too high. The moduli are Voigt's averages, an upper bound. Neighbours are counted within 1.32 times the cation's usual distance to its three nearest anions, and their means are over the cations. The mean bond length averages each kind of bond's median. The formation energy is from the elements' crystals and molecules, whose runs had their own cutoff and k-meshes, with no correction. The electrons' responses are plain r²SCAN's. The spectrum is of independent electrons on a finer mesh, with the empty bands raised by HSE06's shift. Tauc's line is fitted where α is 30,000 to 200,000 per cm, and no gap is given where it ends well below the cells' lowest transitions. The index is at 633 nm, from ε∞ in a finite field, with that spectrum's dispersion.", "check_against_measurements": {"summary": "Against measurements on dense films and bulk glasses of oxides and oxynitrides, this method's mean error, and its root-mean-square error in a change, were: density 1% low and 5% (45 cases); Young's modulus 18% low and 21% (29 cases); index 1% high and 3% (34 cases); dielectric constant κ 3% low and 37% (76 cases); Tauc gap 13% low and 23% (31 cases, and 1 with no value). Over amorphous materials of all sorts, they were 1% high and 2% for 50 bond lengths, and 1% high and 13% for 53 coordination numbers. No formation energy or thermal conductivity was compared.", "properties": {"density": {"bar": "met", "least_change_taken_as_resolved": "12%"}, "Young's modulus": {"bar": "missed, with an error in a change of 21% (23% among films), against a bar of 11% and 64% for predicting no change", "least_change_taken_as_resolved": "26%"}, "refractive index": {"bar": "missed, with an error in a change of 4.1% among films, against a bar of 3.5% and 19% for predicting no change", "least_change_taken_as_resolved": "7%"}, "dielectric constant κ": {"bar": "missed, with an error in a change of 37% (45% among films), against a bar of 15% and 90% for predicting no change", "least_change_taken_as_resolved": "57%"}, "Tauc gap": {"bar": "missed, with an error in a change of 23%, against a bar of 9% and 39% for predicting no change", "least_change_taken_as_resolved": "26%"}, "mean bond length": {"bar": "missed, with an error in a change of 2.7% among films, against a bar of 2% and 22% for predicting no change", "least_change_taken_as_resolved": "4%"}, "mean coordination number": {"bar": "missed, with an error in a change of 13% (15% among films), against a bar of 10% and 69% for predicting no change", "least_change_taken_as_resolved": "17%"}}}, "atoms_in_the_cell": {"Ca": 16, "N": 22, "O": 37, "Si": 27}, "density_g_per_cm3": 2.866, "youngs_modulus_gpa": 105.012, "mean_coordination": 4.744, "mean_bond_length_angstrom": 2.033, "formation_energy_ev_per_atom": -2.418, "static_dielectric_constant": 9.056, "refractive_index": 1.784, "tauc_gap_ev": 4.721, "bulk_modulus_gpa": 80.856, "shear_modulus_gpa": 40.907, "electronic_dielectric_constant": 3.106, "hse06_gap_between_levels_at_gamma_ev": 4.388, "failures": [], "structure_from_the_learned_potential": {"cubic_cell_side_angstrom": 11.02, "positions_angstrom": {"Ca": [[4.127, 1.285, 7.369], [0.733, 1.572, 7.353], [5.043, 5.123, 0.057], [6.886, 8.305, 4.926], [0.552, 8.436, 5.947], [3.885, 2.366, 2.289], [2.96, 4.096, 5.532], [7.157, 3.546, 2.138], [9.379, 2.493, 4.832], [1.942, 9.611, 9.139], [7.57, 7.593, 10.177], [10.28, 4.844, 0.544], [9.077, 9.698, 2.468], [1.976, 10.341, 1.456], [2.207, 4.214, 8.941], [3.952, 7.132, 7.619]], "N": [[4.499, 9.044, 3.36], [9.245, 4.178, 7.045], [1.922, 2.989, 3.71], [9.047, 3.457, 9.885], [10.768, 7.432, 3.835], [10.687, 6.364, 7.095], [6.451, 10.733, 7.397], [10.707, 4.685, 4.713], [6.56, 10.636, 1.96], [7.442, 1.147, 9.634], [5.928, 1.823, 3.618], [7.47, 10.51, 4.603], [5.074, 3.109, 6.096], [4.766, 4.456, 2.267], [8.163, 5.992, 8.576], [8.5, 6.394, 5.459], [6.322, 6.163, 3.766], [10.414, 3.077, 2.381], [8.834, 5.713, 2.754], [2.589, 8.881, 5.056], [6.588, 3.648, 8.529], [3.576, 6.257, 4.369]], "O": [[0.563, 9.583, 10.947], [9.086, 8.619, 0.527], [8.493, 1.336, 2.887], [2.356, 1.761, 8.98], [3.038, 1.106, 0.567], [3.85, 9.905, 7.934], [4.606, 10.722, 5.604], [8.52, 9.815, 8.914], [1.776, 7.414, 8.263], [9.474, 1.335, 0.466], [4.873, 7.29, 9.695], [0.229, 1.237, 5.08], [0.136, 10.011, 7.718], [6.24, 3.114, 0.195], [6.099, 9.595, 9.842], [1.091, 3.883, 6.964], [9.073, 0.037, 6.712], [4.833, 1.69, 9.525], [2.161, 7.779, 2.55], [7.006, 6.05, 0.899], [7.345, 3.855, 4.625], [6.24, 5.46, 6.443], [10.435, 7.72, 9.514], [2.529, 1.7, 5.994], [0.948, 5.297, 2.433], [3.426, 9.431, 10.751], [0.529, 5.396, 9.63], [10.043, 0.983, 8.95], [2.71, 0.34, 3.762], [5.433, 8.293, 0.92], [7.426, 1.802, 5.95], [7.234, 8.185, 2.647], [5.496, 8.305, 6.565], [10.858, 0.192, 2.332], [0.148, 7.169, 1.005], [4.081, 4.838, 7.808], [3.358, 3.55, 10.679]], "Si": [[7.427, 6.528, 2.374], [0.383, 6.686, 8.687], [4.747, 5.586, 3.395], [9.982, 1.497, 2.007], [9.734, 6.101, 4.13], [5.511, 4.227, 7.297], [9.021, 1.795, 10.015], [0.56, 3.91, 3.285], [10.572, 8.364, 0.004], [6.977, 0.527, 3.279], [1.738, 1.537, 4.579], [0.737, 6.952, 2.53], [8.974, 5.997, 7.122], [10.815, 4.678, 6.462], [6.294, 2.432, 9.781], [3.34, 1.976, 10.291], [8.286, 4.258, 8.614], [7.052, 10.625, 9.029], [5.847, 9.183, 2.207], [7.558, 0.182, 6.12], [6.26, 2.589, 5.056], [5.074, 9.789, 6.921], [7.117, 5.412, 5.071], [9.732, 10.6, 8.134], [4.796, 8.704, 10.488], [3.208, 7.83, 3.865], [3.591, 10.114, 4.475]]}}, "structure_relaxed_by_dft": {"cubic_cell_side_angstrom": 11.004, "positions_angstrom": {"Ca": [[4.105, 1.288, 7.362], [0.728, 1.57, 7.344], [5.009, 5.122, 0.076], [6.867, 8.296, 4.915], [0.554, 8.438, 5.933], [3.863, 2.372, 2.275], [2.954, 4.087, 5.533], [7.147, 3.545, 2.124], [9.362, 2.51, 4.826], [1.939, 9.58, 9.121], [7.539, 7.559, 10.161], [10.246, 4.857, 0.542], [9.044, 9.711, 2.419], [1.972, 10.32, 1.459], [2.201, 4.212, 8.958], [3.971, 7.092, 7.598]], "N": [[4.506, 9.038, 3.363], [9.242, 4.158, 7.037], [1.924, 2.993, 3.697], [9.024, 3.447, 9.896], [10.775, 7.418, 3.836], [10.677, 6.348, 7.08], [6.442, 10.717, 7.391], [10.699, 4.674, 4.705], [6.571, 10.616, 1.944], [7.431, 1.139, 9.637], [5.924, 1.832, 3.592], [7.456, 10.496, 4.592], [5.059, 3.108, 6.075], [4.751, 4.448, 2.282], [8.165, 5.972, 8.572], [8.489, 6.388, 5.454], [6.307, 6.172, 3.762], [10.401, 3.079, 2.368], [8.829, 5.707, 2.749], [2.577, 8.894, 5.034], [6.583, 3.63, 8.509], [3.571, 6.261, 4.39]], "O": [[0.55, 9.591, 10.928], [9.056, 8.593, 0.508], [8.487, 1.339, 2.886], [2.346, 1.762, 8.97], [3.039, 1.084, 0.573], [3.839, 9.901, 7.928], [4.596, 10.727, 5.598], [8.508, 9.788, 8.902], [1.795, 7.38, 8.234], [9.472, 1.299, 0.475], [4.88, 7.261, 9.678], [0.22, 1.251, 5.073], [0.141, 9.994, 7.702], [6.21, 3.119, 0.197], [6.08, 9.575, 9.829], [1.108, 3.884, 6.967], [9.057, 0.044, 6.714], [4.822, 1.678, 9.509], [2.179, 7.757, 2.529], [6.994, 6.025, 0.898], [7.329, 3.862, 4.616], [6.216, 5.458, 6.44], [10.437, 7.725, 9.477], [2.519, 1.701, 5.986], [0.941, 5.292, 2.412], [3.406, 9.387, 10.741], [0.52, 5.39, 9.626], [10.038, 0.982, 8.947], [2.717, 0.362, 3.743], [5.423, 8.266, 0.926], [7.414, 1.806, 5.933], [7.233, 8.173, 2.636], [5.476, 8.298, 6.543], [10.858, 0.188, 2.346], [0.152, 7.173, 0.992], [4.069, 4.806, 7.81], [3.352, 3.532, 10.688]], "Si": [[7.419, 6.517, 2.371], [0.388, 6.67, 8.663], [4.732, 5.586, 3.403], [9.977, 1.493, 2.013], [9.728, 6.096, 4.125], [5.503, 4.209, 7.287], [9.01, 1.783, 10.017], [0.562, 3.909, 3.276], [10.552, 8.36, 10.994], [6.969, 0.532, 3.266], [1.734, 1.541, 4.564], [0.744, 6.946, 2.517], [8.963, 5.974, 7.113], [10.81, 4.665, 6.452], [6.284, 2.428, 9.768], [3.336, 1.959, 10.279], [8.279, 4.236, 8.605], [7.039, 10.606, 9.022], [5.844, 9.17, 2.203], [7.545, 0.185, 6.111], [6.247, 2.59, 5.038], [5.063, 9.784, 6.912], [7.098, 5.42, 5.069], [9.722, 10.584, 8.13], [4.787, 8.677, 10.476], [3.204, 7.829, 3.865], [3.59, 10.115, 4.46]]}}, "run_times": ["melt and quench on the learned potential PET-MAD-S 1.6 (with VASP's single points, to correct its pressure), 6 runs (95 to 102 atoms): 3,081 to 8,652 s each on 4 vCPUs (AMD EPYC, Intel Xeon).", "r²SCAN+rVV10 relaxation in VASP, 6 runs (95 to 102 atoms): 320 to 421 s each on 16 vCPUs (AMD EPYC, Intel Xeon).", "r²SCAN response to a field in VASP, 4 runs (95 to 102 atoms): 1,137 to 1,888 s each on 16 vCPUs (AMD EPYC, Intel Xeon).", "r²SCAN response to a field in VASP (again, by damped steps, as the Born charges had missed their sum rule) (98 atoms): 3,198 s on 16 vCPUs (AMD EPYC).", "r²SCAN+rVV10 force constants in VASP, 4 runs (95 to 102 atoms): 438 to 799 s each on 16 vCPUs (AMD EPYC, Intel Xeon).", "r²SCAN+rVV10 elastic constants in VASP, 5 runs (95 to 102 atoms): 666 to 1,444 s each on 16 vCPUs (AMD EPYC, Intel Xeon).", "HSE06 levels in VASP, 4 runs (95 to 102 atoms): 167 to 215 s each on 16 vCPUs (AMD EPYC).", "r²SCAN optical spectrum in VASP, 4 runs (95 to 102 atoms): 644 to 986 s each on 16 vCPUs (AMD EPYC).", "r²SCAN+rVV10 elastic constants in VASP, with no result: 803 s on 16 vCPUs (AMD EPYC)."]}